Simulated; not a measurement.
{"formula": "Ba2ScOsO6", "space_group": "Fm-3m", "property": "electric field gradients and quadrupole couplings", "method": {"name": "r²SCAN", "program": "dft", "known_error": "In our tests on 74 crystals, none a known magnet or with a U, 83 quadrupole couplings lay typically 10% from the measured ones, but small ones can be far off, and in four salts with nearly degenerate d orbitals Fe's Mössbauer splittings were mostly 1.6 to 3 times too large."}, "notes": ["The gradients are for atoms at rest. Vzz is the tensor's principal value of largest size. A coupling is the size of eQVzz/h, for the isotope's tabulated quadrupole moment Q (Stone, IAEA, INDC(NDS)-0833, 2021).", "Spin–orbit coupling is left out, which can move the gradients at and beside Os. In our tests it moved some heavy elements' by next to nothing, and Bi's in Bi₂Se₃ by over half.", "The gradients are those of the magnetic state, whose order, uneven filling of the orbitals or slight distortion can give a site a gradient or an asymmetry that the structure's symmetry forbids. Where it makes a site's atoms differ, the largest is given. An NQR line leaves out the hyperfine field of that order, which would split it.", "The remaining notes are on the crystal's structure and ground state.", "The magnetic orders were compared without spin–orbit coupling, which is strong on Os, and can change which is lowest.", "r²SCAN can choose the wrong magnetic order, or give one to a crystal that really has none."], "caution": "The crystal's structure or ground state is in some doubt; see the notes after the results.", "structure": {"cell": {"a": 8.157}, "sites": [["Ba", "8c", 0.25, 0.25, 0.25], ["Sc", "4a", 0, 0, 0], ["Os", "4b", 0.5, 0.5, 0.5], ["O", "24e", 0.2583, 0, 0]], "relaxed_in": "r²SCAN", "starting_structure": "a calculated one from the Materials Project"}, "values": {"sites": {"Ba": {"Vzz_1e21_V_per_m2": 0.131, "asymmetry": 0.0, "isotope": "137Ba", "quadrupole_coupling_size_MHz": 0.747, "highest_NQR_line_MHz": 0.373}, "Sc": {"Vzz_1e21_V_per_m2": -0.2, "asymmetry": 0.0, "isotope": "45Sc", "quadrupole_coupling_size_MHz": 1.09, "highest_NQR_line_MHz": 0.233}, "Os": {"Vzz_1e21_V_per_m2": null}, "O": {"Vzz_1e21_V_per_m2": 6.22, "asymmetry": 0.05, "Vzz_axis": "along ⟨100⟩ (along its bonds to Os and Sc)", "isotope": "17O", "quadrupole_coupling_size_MHz": 3.85, "highest_NQR_line_MHz": 1.15}}}, "ground_state": {"method": "r²SCAN", "program": "dft", "energy_above_hull_meV_per_atom": 0, "magnetic_order": "antiferromagnetic"}, "notes_on_the_results": {"notes": ["In 10²¹ V/m², Vzz comes out as −0.13 (asymmetry 0.00) at Os. That isn't given as a value, since this run lacks the harder PAW data that we use for that element.", "Among the atoms of O, Vzz lies along 3 different directions.", "By Löwdin's projections, O's p orbital along the axis of Vzz holds 1.56 electrons, and the two across it 1.70 each on average. These counts move charge from anions to cations, so they compare only between sites with like neighbours, and to about 0.03 electron. In our tests an imbalance of under 0.2 electron followed the gradient poorly.", "The remaining notes are on the crystal's structure and ground state.", "Without a U, the gap in r²SCAN of a compound with moments on an open d shell can be several times too narrow."]}, "run_times": {"this_property": ["r²SCAN single point with electric field gradients (20 atoms, 150 k-points, spin-polarised): 16 s on 16 vCPUs (AMD EPYC).", "r²SCAN single point (20 atoms, 150 k-points, spin-polarised): 17 s on 16 vCPUs (AMD EPYC).", "Together these used 8.8 vCPU-minutes."]}}